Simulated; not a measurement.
{"formula": "Rb2Mg3Cl8", "space_group": "C2/m", "property": "relaxed structure and formation energy", "method": {"name": "r²SCAN+rVV10", "program": "dft"}, "notes": ["A learned potential took the relaxation's first steps, and DFT finished it. No distortion of lower symmetry was looked for, except any that an order of spins or orbitals brings, so the crystal may be unstable against one.", "The hull is built from a list of measured and predicted phases of these elements, in the same method. Most of those were relaxed by a learned potential and then loosely by DFT, which in a few left the potential's cell as it was.", "A label such as Mg1 counts that element's sites, in the structure's order.", "The formation energy is relative to bcc Rb, hcp Mg and Cl₂ molecules.", "Our list of phases has no other structure of this formula, so none was compared.", "The gap of a halide in r²SCAN+rVV10 is typically 25 to 35% too narrow, by our tests."], "structure": {"cell": {"a": 15.525, "b": 7.48, "c": 6.45, "beta": 107.22}, "sites": [["Rb", "4i", 0.2624, 0, 0.83], ["Mg", "2a", 0, 0, 0], ["Mg", "4h", 0, 0.2609, 0.5], ["Cl", "4i", 0.0929, 0, 0.3965], ["Cl", "4i", 0.3981, 0, 0.5486], ["Cl", "8j", 0.0908, 0.2318, 0.8871]], "relaxed_in": "r²SCAN+rVV10", "before_relaxation": {"source": "a calculated one from the Alexandria database", "space_group": "C2/m", "cell": {"a": 15.769, "b": 7.66, "c": 6.581, "beta": 107.61}, "sites": [["Rb", "4i", 0.266, 0, 0.8284], ["Mg", "2a", 0, 0, 0], ["Mg", "4h", 0, 0.2604, 0.5], ["Cl", "4i", 0.0919, 0, 0.3961], ["Cl", "4i", 0.3995, 0, 0.5436], ["Cl", "8j", 0.0907, 0.2267, 0.8842]]}}, "values": {"formation_energy_eV_per_atom": -2.252, "energy_above_hull_meV_per_atom": 37, "cohesive_energy_eV_per_atom": 3.61, "band_gap_eV": 5.47, "gap_is_direct": false, "least_direct_gap_eV": 5.56, "density_g_per_cm3": 2.45, "volume_Å3_per_atom": 27.52, "magnetic_order": "none", "dimensions_of_bonding": 3, "is_polar": false, "nearest_neighbours_Å": {"Mg–Cl": 2.47, "Rb–Cl": 3.16}, "neighbours": {"Rb": "6 Cl at 3.16 to 3.29 Å [distorted RbCl₆ trigonal prism]", "Mg1": "6 Cl (4 at 2.48 and 2 at 2.54 Å) [MgCl₆ octahedron, angles 85 to 95°]", "Mg2": "6 Cl (2 at 2.47, 2 at 2.49 and 2 at 2.63 Å) [MgCl₆ octahedron, angles 83 to 97°]", "Cl1": "3 Mg (1 at 2.54 and 2 at 2.63 Å) and 1 Rb at 3.22 Å", "Cl2": "2 Mg at 2.47 Å (93° apart) and 1 Rb at 3.16 Å", "Cl3": "2 Mg at 2.48 and 2.49 Å (99° apart) and 2 Rb at 3.18 and 3.29 Å"}, "shortest_distances_of_other_pairs_Å": {"Mg–Mg": 3.58}, "lowest_mixture_of_other_formulas": [{"formula": "RbMgCl3", "space_group": "P6_3/mmc", "share_of_atoms": 0.769, "formation_energy_eV_per_atom": -2.307, "structure_is_from": "the Materials Project"}, {"formula": "MgCl2", "space_group": "R-3m", "share_of_atoms": 0.231, "formation_energy_eV_per_atom": -2.229, "structure_is_from": "the Materials Project"}], "energy_above_that_mixture_meV_per_atom": 37}, "notes_on_the_results": {"notes": ["Through its 6 Cl, each Mg shares edges with 4 Mg. That count leaves out Rb.", "The relaxed crystal is itself among the listed phases, one from Alexandria.", "No moments survive from a start with parallel spins.", "The band gap is indirect, from the zone-boundary point k = (1, 0, −0.5) to Γ. The least direct gap lies at Γ. Here k is in the reciprocal axes of the conventional cell."], "on_the_method": {"known_error": "On compounds with a large volume per atom in our tests, it missed measured formation enthalpies by 0.06 eV per atom and volumes by 1.7% on average. Its competing phases and elements may have used any of our builds. Put on one zero, their energies agreed within 0.13 meV per atom in nine of ten, but about one magnetic run in fifty ended in another state."}}, "run_times": {"relaxation_and_ground_state": ["The learned potential PET-MAD, first guess at the structure, which DFT may not use (13 atoms): 11 s on 4 vCPUs (Intel Xeon).", "r²SCAN+rVV10 single point (13 atoms, 30 k-points, spin-polarised): 27 s on 4 vCPUs (Intel Xeon).", "r²SCAN+rVV10 single point (13 atoms, 120 k-points): 8 s on 16 vCPUs (Intel Xeon).", "r²SCAN+rVV10 relaxation (13 atoms, 30 k-points, 5 steps): 8 s on 16 vCPUs (Intel Xeon).", "r²SCAN+rVV10 single point with band energies (13 atoms, 30 k-points, bands at 62 k-points): 10 s on 16 vCPUs (Intel Xeon).", "r²SCAN+rVV10 single point with band energies (13 atoms, 30 k-points, bands at 10 k-points): 28 s on 4 vCPUs (Intel Xeon).", "Together these used 11 vCPU-minutes."]}}